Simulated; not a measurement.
{"step": "Si3H8* + F* → SiH3SiH2SiH2* + HF*", "covered_by": "F*, 16 in the cell, or 10.1 a nm²", "face": "MnP-type RhSi(011)", "about": "Part of a network of reactions for the thermal atomic layer deposition of RhSi on itself. The slab was cut from the crystal at rev-vdW-DF2's lattice (a = 5.570, b = 3.107, c = 6.393 Å), and is 7.0 Å thick, with its lowest 50% of atoms held and Si outermost. In rev-vdW-DF2 it had the lowest surface energy of 38 endings of 9 low-index faces that aren't polar, each in its smallest cell, at chemical potentials midway between those of the film's equilibria with its two neighbouring solids. In rev-vdW-DF2's tests of this slab with Cl, CO and an adatom, a finer k-mesh than the energies' moved an energy of adsorption by up to 0.02 eV (1.2%), and more held layers by 0.05 eV (3.8%), where the percentages are of those energies' mean size. The film is taken to be this form of the crystal, though it may grow in another, or be amorphous.", "method": "Plane-wave PAW DFT in our DFT code. rev-vdW-DF2 made the structures and vibrations, from starts that learned potentials proposed, and r²SCAN+rVV10, optB88-vdW and RPBE are single points on those structures. optB88-vdW is close kin to rev-vdW-DF2, so their agreement shows little. RPBE has no dispersion, so it binds large fragments too weakly, to the slab and to each other. A star marks what is adsorbed. Energies are electronic, with no zero-point energy unless they say so. PET-MAD ran with D3 dispersion. The slab is Rh48Si48, with its lowest 48 atoms held, in a cell of 1.58 nm² by 27.5 Å, with a dipole correction. Its k-mesh is 2×2 shifted for structures and 2×2 shifted for energies, which are extrapolated from a Gaussian smearing of 0.2 eV. Each energy had a search for lower electronic states. rev-vdW-DF2's also tested for a magnet, and the other methods have spin only where it found one. In a bond or a structure the slab's atoms are marked (s) and the layer's (l), and z is from the slab's highest atom under the layer alone. Atoms count as bonded within 1.22 times the sum of their covalent radii plus 0.1 Å, and hollows of different stacking aren't told apart. Wavenumbers are with the slab held still, so by the reduced mass the stretch of a bond to one of its atoms is too low, by up to about half where that atom is much the lighter. The layer is held still too, so the stretch of a heavy atom's bond to one of its light atoms can be several times too low. The layer's copies are spectators, and whatever the equation names is added to them. Every structure has that same count, which stay whole on the slab but are arranged anew, and its energy is taken against the layer alone, as its own search arranged it, which needn't be the lowest way. What is added can squeeze the spectators into the rest of a small cell, which can cost more than on a wide face at this coverage. Only a metal atom that is added, bare or in a complex, may bond to spectators, and not if one of its ligands is their like. Any other bond to one counts as another species, and so as another step. Whether such a layer would form, or last at a process's temperature, isn't tested here. Each reactant and product is at its lowest found, in a cell of its own with the whole layer. But Si3H8* was sought by landing the free molecule, so a lower form may lie behind a barrier. A path may pass through such a form, and the values still count from the given one.", "the_layer_alone_in_rev-vdW-DF2": {"copies_by_their_bonds": {"F to 1 Si": 13, "F to 1 Rh and 1 Si": 3}, "it_rebuilds_the_face": "It moves atoms of the slab by up to about 1.8 Å."}, "search": "The learned potential PET-MAD began 18 scans and 40 guesses with the bonds half made, tried tops in 80 further arrangements of the spectators, and refined the lowest. DFT tried 1 of its lowest paths, and a lower one may exist. Moves between sites, of the spectators too, are taken to be faster than the step.", "known_errors": ["Against 15 barriers of small molecules on Ru, Rh, Ir and NiAl, derived from measurements (three are those of functionals that match molecular beams, one of them RPBE), the mean absolute error was 0.41 eV (46% of the mean size) in rev-vdW-DF2, 0.50 (55%) in r²SCAN+rVV10, 0.35 (39%) in optB88-vdW and 0.16 (18%) in RPBE. On average rev-vdW-DF2 put the 7 from the gas 0.56 eV (77%) too low, the 5 splittings on the surface 0.29 eV (31%) too low and the 3 recombinations 0.28 eV (22%) too high. In rev-vdW-DF2, 29 differences between them of over 0.2 eV (0.87 on average) were 58% off, and 86% had the right sign. So rev-vdW-DF2 missed our pass mark (0.2 eV and 25%, with differences under 50% off and 85% right in sign). RPBE met it. Trends between faces are barely tested. No measured case had a halogen, a precursor or a large ligand, or was on Mo or a silicide.", "That check is of clean faces. Among spectators only two values were checked, water's binding among O on Ru and CO's barrier to burning among O on Rh (with 0.44 of a layer, against the measured 0.5), and the mean absolute error was 0.18 eV (20% of the mean size) in rev-vdW-DF2, 0.33 (37%) in r²SCAN+rVV10, 0.18 (21%) in optB88-vdW and 0.27 (30%) in RPBE. These are too few for a pass.", "A lower arrangement may exist. A fragment that is no step's reactant has seldom had such a start.", "Of 161 random states and tops on covered faces, a search twice as long from another seed found one lower by over 0.1 eV for 29 (18%), by 1.12 eV at most, and only a higher one for 25. It found one for 1 of the 2 that had none.", "In 14 random cases with no spin in the narrower cells, VASP's r²SCAN+rVV10 gave the saddles' heights over their two ends within 0.008 eV of this program's on average (1.0% of their mean size), and 0.04 eV at worst."], "outcome": "On the lowest proposed path DFT couldn't converge this step's saddle, so the barrier is only an estimate, which may be too high or too low. The top is no stationary point: DFT relaxed it with its reacting coordinates held where PET-MAD's path was highest, and with springs on any other bond within the adsorbate that was about to part. ", "reaction_energy_eV": {"covered": {"rev-vdW-DF2": -0.11, "r²SCAN+rVV10": -0.25, "optB88-vdW": 0.36, "RPBE": -0.1, "range": "0.61 eV, 298% of their mean size (0.61 eV without RPBE)", "signs": "differ"}, "clean": {"rev-vdW-DF2": 0.4, "r²SCAN+rVV10": 0.52, "optB88-vdW": 0.51, "RPBE": 0.44}}, "in_rev-vdW-DF2": {"apart": {"Si3H8*": "H to 1 Rh (×2)", "F*": "F to 1 Si", "HF*": "no bond to the slab", "SiH3SiH2SiH2*": "Si to 3 Rh and 1 Si; H to 1 Rh (×2)"}, "at_the_top": {"bonds_to_the_slab_Å": {"Si8–Rh(s)": [2.6], "H9–Rh(s)": [2.01], "F12–Rh(s)": [2.11]}, "own_bonds_Å": {"Si1–H2": 1.49, "Si1–H3": 1.49, "Si1–H4": 1.49, "Si1–Si5": 2.35, "Si5–H6": 1.5, "Si5–H7": 1.49, "Si5–Si8": 2.38, "Si8–H10": 1.49, "Si8–H11": 1.49}, "bader_charge_e": -0.06, "bader_charges_e": {"Si1": 2.0, "Si5": 1.36, "Si8": 1.4, "F12": -0.64}, "work_function_eV": {"the_layer_alone": 6.74, "with_it": 6.5}, "wavenumbers_cm-1": "1154i 44 51 73 81 98 108 130 152 181 270 331 354 386 392 433 473 493 594 645 666 673 730 835 838 888 905 915 918 2114 2149 2162 2168 2189 2192 2197", "to_the_nearest_spectators_Å": ["H10–F(l) 2.30", "H2–F(l) 2.63", "H7–F(l) 2.67"]}}, "notes": ["Si3H8* is bound differently on the clean face (Si to 1 Rh and 1 Si; H to 1 Rh (×2); H to 1 Si (×2); Si to 1 Rh), so the two faces' values are of unlike states.", "The clean face's top is no saddle."], "doubts": ["Some of these results are doubtful; see the notes after them."], "notes_on_the_results": {"doubts": ["Si3H8*, with the layer, moves an atom of the slab by about 2.11 Å, so it doesn't simply lie on the face as that was cut.", "In rev-vdW-DF2 3 of 5 starts of Si3H8* on the clean face didn't stay as they were. The lowest of those became SiH3SiHSiH3* + H*, 0.37 eV below the given state, which may be short-lived.", "On PET-MAD 14 of 48 starts of Si3H8* on the clean face broke up, so it may split as it lands. Its state is only the lowest that stayed whole.", "F*, with the layer, moves an atom of the slab by about 2.3 Å, so it doesn't simply lie on the face as that was cut.", "HF*, with the layer, moves an atom of the slab by about 1.74 Å, so it doesn't simply lie on the face as that was cut.", "SiH3SiH2SiH2*, with the layer, moves an atom of the slab by about 1.91 Å, so it doesn't simply lie on the face as that was cut.", "The top, with the layer, moves an atom of the slab by about 1.89 Å, so it doesn't simply lie on the face as that was cut."]}, "run_times": ["a search for a fragment's layers with the learned potential PET-MAD (128 atoms): 7,575 s on 16 vCPUs (AMD EPYC).", "anneals by molecular dynamics, and relaxations with a learned potential, and not DFT (112 atoms): 118 s on one shared H100.", "relaxations with a learned potential, and not DFT (112 atoms): 3 s on one shared H100.", "rev-vdW-DF2 relaxation of a slab in our DFT code, 5 runs (112 atoms): 119 to 319 s each on 16 vCPUs (AMD EPYC).", "rev-vdW-DF2 single point on a slab in our DFT code, with a search for lower electronic states, 6 runs (112 to 124 atoms): 36 to 523 s each on 16 vCPUs (AMD EPYC, Intel Xeon).", "a search for a fragment's poses with the learned potential PET-MAD (107 atoms): 366 s on 16 vCPUs (AMD EPYC).", "a search for a step's saddles with the learned potential PET-MAD, 2 runs (108 to 124 atoms): 3,273 to 4,234 s each on 16 vCPUs (AMD EPYC, Intel Xeon).", "a search for a fragment's poses among spectators with the learned potential PET-MAD (123 atoms): 1,818 s on 16 vCPUs (AMD EPYC).", "rev-vdW-DF2 search for a saddle and its ends in our DFT code, with the learned potential PET-MAD choosing the steps (124 atoms): 1,895 s on 16 vCPUs (AMD EPYC).", "r²SCAN+rVV10 single point on a slab in our DFT code, with a search for lower electronic states, 3 runs (112 to 124 atoms): 177 to 497 s each on 16 vCPUs (AMD EPYC).", "optB88-vdW single point on a slab in our DFT code, with a search for lower electronic states, 3 runs (112 to 124 atoms): 39 to 156 s each on 16 vCPUs (AMD EPYC, Intel Xeon).", "RPBE single point on a slab in our DFT code, with a search for lower electronic states, 3 runs (112 to 124 atoms): 34 to 124 s each on 16 vCPUs (AMD EPYC, Intel Xeon).", "rev-vdW-DF2 force constants of an adsorbate by finite differences in our DFT code, 2 runs (124 atoms): 702 to 1,081 s each on 16 vCPUs (AMD EPYC, Intel Xeon)."]}